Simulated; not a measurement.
{"formula": "Na2Hf(OH)6", "space_group": "R-3", "property": "effective masses", "method": {"name": "r²SCAN+rVV10 without spin–orbit coupling or phonons, as the bare bands' conductivity masses, averaged over each edge's carriers at 300 K", "program": "The DFT code and BoltzTraP2 26.3.1", "known_error": "We have no test on bands as narrow as its holes', whose masses depend strongly on the functional, and whose real carriers often hop as small polarons, while in our tests the electrons' masses of 12 semiconductors were 8% off HSE06's."}, "notes": ["A carrier's mass is the harmonic mean over directions.", "The distance to the next band is the least at one k-point, among the states within 0.1 eV of the edge.", "Coordinates of k are in the reciprocal axes of the conventional cell.", "The remaining notes are on the crystal's structure and ground state.", "The gap in r²SCAN+rVV10 is typically 20 to 30% too narrow, by our tests."], "structure": {"cell": {"a": 5.913, "c": 14.005}, "sites": [["Na", "6c", 0, 0, 0.332], ["Hf", "3a", 0, 0, 0], ["O", "18f", 0.0037, 0.2966, 0.0819], ["H", "18f", -0.0266, 0.7034, 0.8499]], "relaxed_in": "r²SCAN+rVV10", "starting_structure": "a measured one from the Crystallography Open Database"}, "values": {"electron_mass_mₑ": 0.49, "electron_masses_by_direction_mₑ": {"in the ab plane": 0.48, "along c": 0.53}, "electron_density_of_states_mass_mₑ": 0.49, "effective_density_of_conduction_states_at_300_K_per_cm3": 8.5e+18, "conduction_bottom_at": "Γ", "distance_to_the_next_conduction_band_eV": 1.05, "hole_mass_mₑ": 9.4, "hole_masses_by_direction_mₑ": {"in the ab plane": 9.3, "along c": 9.5}, "hole_density_of_states_mass_mₑ": 23, "effective_density_of_valence_states_at_300_K_per_cm3": 2.8e+21, "valence_top_at": "near k = (0.06, 0.51, 0.33)", "distance_to_the_next_valence_band_eV": 0.0}, "ground_state": {"method": "r²SCAN+rVV10", "program": "dft", "energy_above_hull_meV_per_atom": 11, "magnetic_order": "none"}, "run_times": {"this_property": ["r²SCAN+rVV10 single point with band energies, 5 runs (15 atoms, 4×4×4 k-mesh): from 5 s (bands at 60 k-points) to 11 s (bands at 320 k-points) on 16 vCPUs (AMD EPYC), summing to 42 s.", "r²SCAN+rVV10 single point with band energies, 2 runs (15 atoms, 4×4×4 k-mesh): 5 s (bands at 1 k-point) and 7 s (bands at 8 k-points) on 4 vCPUs (AMD EPYC).", "BoltzTraP2, band interpolation and Boltzmann transport (15 atoms, 4 bands, 582 irreducible k-points): 27 s on 4 vCPUs (AMD EPYC).", "Together these used 14 vCPU-minutes."]}}